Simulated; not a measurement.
{"material": "amorphous Si₀.₇Ba₀.₃O₁.₀₃N₀.₄₄ on monolayer MoSe₂", "family": "amorphous insulators on monolayer channels", "design": {"channel": "MoSe2", "host": "Si", "guest": "Ba", "share": 0.3, "nitrogen": 0.3}, "what": "one periodic stack of amorphous Si₀.₇Ba₀.₃O₁.₀₃N₀.₄₄ and monolayer MoSe₂, with two interfaces", "formula": "Ba16Mo12H8N24O58Se24Si37", "method": "A stack is periodic, with one perfect trigonal prismatic sheet of 12 formula units between the two faces of a film of the insulator. The film was melted and quenched alone by the learned potential PET-MAD, with every mass set to 25 u, and four hydrogens on each face, which extra anions balance (two H₂O in an oxide). Restraints kept it within 21 Å, the anions apart, and each hydrogen on an anion near its face. That potential, with D3's dispersion, laid the sheet on the film and set the stack's height. Then r²SCAN+rVV10 relaxed its atoms for up to about eight steps at Γ, and r²SCAN at one other k-point lined up the sheet and the film's middle by the potentials at their atoms. The insulator's edges are medians over 6 cells of the glass alone, which PET-MAD quenched and r²SCAN relaxed. They are from PBE0 with 1/ε∞ of exact exchange, in one snapshot of PET-MAD's zero-point and 300 K vibrations. The sheet is cut from the 2H crystal, as r²SCAN+rVV10 relaxes that. Its edges are the free sheet's in HSE06, each moved as spin–orbit coupling moves r²SCAN's. The code is our DFT code, but for the crystal, the spin–orbit shifts and the glass's ε∞, which are VASP's.", "check_against_measurements": {"summary": "This method failed its check, against 20 barriers for holes by photoemission on MoS₂ and WS₂ of one or more layers. A change of insulator was 1.31 eV off (root mean square), where 0.5 was allowed and predicting no change gives 1.28. The values were 1.0 eV off, and the worst, one each of TiO₂ and ZnO, 2.5 eV. Three changes of channel on silica were 0.95 eV off, against 0.57. Six conduction edges by internal photoemission were from 0.4 eV too low to 1.4 eV too high. These figures are from before hydrogen was tethered to the anions in the melt. The channel's gap, which the barrier for electrons subtracts, is unchecked, as are the density, the permittivity and the bonds.", "properties": {}}, "caveats": ["The barriers rest on the dipoles of the film's faces, which the potential and the assumed amount of hydrogen set, and the standard errors leave that out. The potential feels no long-range field, and nothing keeps a film unpolarised. So a stack's barriers are for the film's middle, between faces whose own can differ by 2 eV. An insulator that is grown on a sheet may meet it quite differently, and its screening of the sheet's gap isn't included.", "A stack has a gap if r²SCAN gives it over 0.3 eV at its one k-point. The others are averaged in, and the mean is unsound if they are the majority.", "By our own rule, a cell is partly crystallised if its cations' strongest Bragg peak is over half a perfect crystal's. Glassy ones have 0.15 to 0.4 of it, and some lie between.", "The hybrid's gaps of these glasses can miss those of real films by about 2 eV either way. Silica's is 9.9 eV against a measured 8.9 (Afanas'ev and Stesmans, 2000).", "The quick quench leaves defects in some films, such as molecules of water, or silicon with under four anions."], "this_stack": {"electron_barrier_ev": 2.873, "hole_barrier_ev": 0.847, "r2scan_gap_at_one_k_point_ev": 0.137}, "mean_of_all_stacks": {"electron_barrier_ev": 2.381, "hole_barrier_ev": 1.336, "percent_with_a_gap": 68.75}, "partly_crystallised": false, "strongest_bragg_peak_of_the_cations": 0.213, "closest_pair_across_without_hydrogen": {"atoms": "Se–O", "angstrom": 2.92}, "hydrogens_on_no_anion": 0, "oxygens_with_two_or_more_hydrogens": 0, "silicons_with_under_four_anions": 2, "quench_ps": 14.4, "structure_from_learned_potential": {"lattice_angstrom": [[11.46, 0.0, 0.0], [-5.73, 9.924, 0.0], [0.0, 0.0, 27.969]], "sites_fractional": [["Mo", 0.1702, 0.6628, 0.0611], ["Se", 0.8349, 0.3288, 0.0023], ["Se", 0.8354, 0.3302, 0.1209], ["Mo", 0.3325, 0.9928, 0.0622], ["Se", 0.0023, 0.6633, 0.0022], ["Se", 0.0043, 0.6641, 0.1191], ["Mo", 0.1684, 0.1625, 0.0623], ["Se", 0.8343, 0.8296, 0.0031], ["Se", 0.8358, 0.8293, 0.1213], ["Mo", 0.3351, 0.4945, 0.0619], ["Se", 0.0014, 0.1623, 0.0032], ["Se", 0.0018, 0.163, 0.1215], ["Mo", 0.5017, 0.8297, 0.0621], ["Se", 0.1687, 0.4946, 0.0023], ["Se", 0.1674, 0.4947, 0.12], ["Mo", 0.5001, 0.3304, 0.0618], ["Se", 0.1693, 0.9958, 0.0031], ["Se", 0.1675, 0.9953, 0.1214], ["Mo", 0.6685, 0.6628, 0.0621], ["Se", 0.334, 0.3287, 0.0025], ["Se", 0.3345, 0.3289, 0.1217], ["Mo", 0.8354, 0.9964, 0.0624], ["Se", 0.5016, 0.6629, 0.003], ["Se", 0.5013, 0.6624, 0.1211], ["Mo", 0.6698, 0.1621, 0.062], ["Se", 0.3362, 0.8292, 0.0021], ["Se", 0.3339, 0.8279, 0.1215], ["Mo", 0.8349, 0.4958, 0.0614], ["Se", 0.4999, 0.1614, 0.0042], ["Se", 0.5002, 0.1615, 0.1197], ["Mo", 0.0021, 0.8308, 0.0616], ["Se", 0.6676, 0.4963, 0.0025], ["Se", 0.6685, 0.4955, 0.1205], ["Mo", 0.001, 0.3278, 0.0617], ["Se", 0.6687, 0.9955, 0.0028], ["Se", 0.6684, 0.9964, 0.1216], ["Si", 0.888, 0.2214, 0.734], ["N", 0.3426, 0.0174, 0.2675], ["O", 0.943, 0.9782, 0.4255], ["Si", 0.7758, 0.0011, 0.8074], ["O", 0.6246, 0.4468, 0.4804], ["O", 0.0035, 0.358, 0.8789], ["Ba", 0.3812, 0.7894, 0.287], ["Ba", 0.6632, 0.6138, 0.4009], ["O", 0.963, 0.7719, 0.3935], ["N", 0.2575, 0.1632, 0.5592], ["O", 0.8943, 0.9596, 0.8205], ["O", 0.1229, 0.953, 0.8249], ["O", 0.9504, 0.0968, 0.5066], ["O", 0.0599, 0.4598, 0.5133], ["O", 0.6413, 0.0783, 0.6187], ["Si", 0.3578, 0.8605, 0.7537], ["Si", 0.7376, 0.3618, 0.7758], ["O", 0.3147, 0.0984, 0.7723], ["Ba", 0.594, 0.1799, 0.8901], ["N", 0.7704, 0.5113, 0.7561], ["Ba", 0.8651, 0.519, 0.5028], ["Si", 0.293, 0.01, 0.8247], ["O", 0.9811, 0.3164, 0.7807], ["O", 0.8561, 0.5386, 0.217], ["O", 0.2709, 0.548, 0.4523], ["O", 0.1252, 0.1958, 0.8294], ["Si", 0.6459, 0.1168, 0.3329], ["N", 0.0326, 0.549, 0.4277], ["N", 0.5679, 0.2398, 0.7841], ["Si", 0.554, 0.3029, 0.4542], ["N", 0.4196, 0.7482, 0.6345], ["O", 0.033, 0.1802, 0.3375], ["O", 0.1377, 0.2171, 0.6366], ["Si", 0.9804, 0.7448, 0.3369], ["O", 0.2248, 0.8328, 0.7236], ["O", 0.5069, 0.18, 0.5731], ["O", 0.2421, 0.3698, 0.2951], ["Si", 0.505, 0.131, 0.268], ["O", 0.2995, 0.1323, 0.3467], ["Ba", 0.0028, 0.4463, 0.2466], ["N", 0.7264, 0.0259, 0.4477], ["O", 0.1261, 0.5972, 0.814], ["Si", 0.1398, 0.5648, 0.4714], ["N", 0.1789, 0.2483, 0.7349], ["O", 0.8919, 0.5875, 0.6655], ["Si", 0.2181, 0.8665, 0.4911], ["O", 0.8305, 0.6769, 0.3169], ["Ba", 0.975, 0.905, 0.5558], ["Si", 0.5119, 0.3253, 0.6768], ["O", 0.9719, 0.2185, 0.4208], ["Ba", 0.3672, 0.9459, 0.6414], ["Si", 0.9585, 0.2501, 0.3644], ["N", 0.1283, 0.9288, 0.4688], ["O", 0.4666, 0.3572, 0.7277], ["Si", 0.224, 0.3096, 0.7896], ["Si", 0.4827, 0.8645, 0.8444], ["N", 0.4916, 0.3188, 0.4038], ["O", 0.5265, 0.1933, 0.6868], ["Si", 0.2765, 0.6142, 0.808], ["Si", 0.5808, 0.1437, 0.7342], ["Si", 0.6605, 0.1969, 0.5836], ["O", 0.388, 0.2762, 0.6399], ["Ba", 0.0752, 0.5569, 0.712], ["Si", 0.3573, 0.6172, 0.4033], ["N", 0.2099, 0.7232, 0.4961], ["O", 0.1563, 0.1119, 0.272], ["O", 0.3432, 0.7038, 0.7587], ["N", 0.6491, 0.4667, 0.6579], ["O", 0.6613, 0.2441, 0.452], ["Si", 0.9747, 0.8556, 0.4416], ["O", 0.8277, 0.0607, 0.7514], ["Ba", 0.4403, 0.7606, 0.5328], ["O", 0.5013, 0.977, 0.4601], ["O", 0.808, 0.1355, 0.84], ["N", 0.5039, 0.9772, 0.7277], ["Ba", 0.2213, 0.2027, 0.4324], ["O", 0.2548, 0.6401, 0.3674], ["Si", 0.2255, 0.0331, 0.2978], ["Si", 0.1079, 0.2205, 0.2837], ["Si", 0.7857, 0.4988, 0.6193], ["O", 0.0333, 0.4087, 0.349], ["O", 0.3179, 0.9636, 0.5338], ["Si", 0.3879, 0.4688, 0.3179], ["N", 0.5645, 0.2075, 0.3247], ["Si", 0.7672, 0.5764, 0.7028], ["O", 0.4227, 0.1937, 0.4865], ["N", 0.0301, 0.0354, 0.9045], ["N", 0.3539, 0.5302, 0.5754], ["O", 0.8102, 0.6137, 0.5803], ["Ba", 0.0726, 0.964, 0.7252], ["Si", 0.2381, 0.1631, 0.6189], ["O", 0.2558, 0.466, 0.8005], ["Si", 0.8945, 0.0759, 0.4531], ["O", 0.7594, 0.7127, 0.7102], ["Ba", 0.6632, 0.5465, 0.2497], ["N", 0.6099, 0.0587, 0.274], ["O", 0.8027, 0.1923, 0.3481], ["N", 0.5074, 0.7527, 0.4162], ["O", 0.379, 0.3389, 0.8084], ["O", 0.8142, 0.3675, 0.8277], ["N", 0.6175, 0.8769, 0.8117], ["Ba", 0.5792, 0.6267, 0.7831], ["Ba", 0.6559, 0.9054, 0.6742], ["O", 0.015, 0.2346, 0.2459], ["N", 0.7754, 0.3608, 0.5931], ["O", 0.4713, 0.3836, 0.3161], ["N", 0.3555, 0.9006, 0.8136], ["Si", 0.9085, 0.2975, 0.8323], ["O", 0.5633, 0.2584, 0.2297], ["O", 0.5216, 0.9453, 0.8928], ["O", 0.3841, 0.6944, 0.8499], ["Si", 0.6511, 0.1087, 0.4755], ["Si", 0.1405, 0.3092, 0.6856], ["Si", 0.3717, 0.1272, 0.5394], ["O", 0.0411, 0.639, 0.3337], ["Si", 0.0462, 0.0364, 0.8445], ["N", 0.9762, 0.2741, 0.6846], ["Ba", 0.517, 0.4509, 0.5644], ["Ba", 0.0109, 0.3016, 0.5771], ["O", 0.6932, 0.1453, 0.5306], ["O", 0.566, 0.9844, 0.3676], ["O", 0.1011, 0.8864, 0.3154], ["O", 0.4783, 0.6089, 0.2923], ["Si", 0.4313, 0.2584, 0.7749], ["N", 0.7531, 0.2473, 0.7376], ["O", 0.3597, 0.1055, 0.8687], ["O", 0.3751, 0.4967, 0.3765], ["N", 0.2368, 0.4756, 0.6717], ["Si", 0.0843, 0.5601, 0.3731], ["O", 0.858, 0.757, 0.4778], ["Si", 0.5713, 0.9178, 0.4193], ["O", 0.2374, 0.6296, 0.226], ["O", 0.1744, 0.0118, 0.6402], ["Si", 0.4602, 0.2569, 0.3497], ["Si", 0.3381, 0.5803, 0.6298], ["H", 0.5304, 0.2323, 0.1972], ["H", 0.6833, 0.0714, 0.2509], ["H", 0.9051, 0.6077, 0.1937], ["H", 0.2816, 0.5927, 0.2072], ["H", 0.0377, 0.3019, 0.891], ["H", 0.9613, 0.9495, 0.9208], ["H", 0.1181, 0.0755, 0.9227], ["H", 0.1293, 0.6781, 0.8257]]}, "structure_after_r2scan": {"lattice_angstrom": [[11.46, 0.0, 0.0], [-5.73, 9.924, 0.0], [0.0, 0.0, 27.969]], "sites_fractional": [["Mo", 0.1741, 0.6056, 0.067], ["Se", 0.8382, 0.2714, 0.0086], ["Se", 0.8375, 0.273, 0.1279], ["Mo", 0.3361, 0.9363, 0.0675], ["Se", 0.0059, 0.6056, 0.0079], ["Se", 0.0085, 0.6047, 0.1258], ["Mo", 0.1707, 0.1048, 0.0686], ["Se", 0.8388, 0.7741, 0.0084], ["Se", 0.8381, 0.7718, 0.1273], ["Mo", 0.3379, 0.4377, 0.0679], ["Se", 0.004, 0.1069, 0.0099], ["Se", 0.0049, 0.1059, 0.1286], ["Mo", 0.5047, 0.7735, 0.0676], ["Se", 0.1713, 0.4368, 0.0082], ["Se", 0.1727, 0.4393, 0.1274], ["Mo", 0.5035, 0.2718, 0.0677], ["Se", 0.1704, 0.9386, 0.0084], ["Se", 0.1707, 0.937, 0.1278], ["Mo", 0.6715, 0.6061, 0.0671], ["Se", 0.3365, 0.2707, 0.0084], ["Se", 0.338, 0.2717, 0.1279], ["Mo", 0.8379, 0.9397, 0.0686], ["Se", 0.5038, 0.6057, 0.0083], ["Se", 0.5049, 0.6059, 0.1269], ["Mo", 0.6717, 0.1052, 0.0683], ["Se", 0.339, 0.7724, 0.0073], ["Se", 0.3379, 0.772, 0.1273], ["Mo", 0.8386, 0.439, 0.0674], ["Se", 0.504, 0.1042, 0.0091], ["Se", 0.502, 0.1028, 0.1269], ["Mo", 0.005, 0.7716, 0.0677], ["Se", 0.671, 0.4383, 0.0079], ["Se", 0.6719, 0.4401, 0.126], ["Mo", 0.0047, 0.2725, 0.0688], ["Se", 0.6724, 0.9397, 0.0084], ["Se", 0.6707, 0.9387, 0.1279], ["Si", 0.8848, 0.2309, 0.7345], ["N", 0.3488, 0.05, 0.2578], ["O", 0.9428, 0.9947, 0.422], ["Si", 0.7731, 0.0136, 0.8094], ["O", 0.6188, 0.4603, 0.4782], ["O", 0.0021, 0.3745, 0.8782], ["Ba", 0.3423, 0.806, 0.2815], ["Ba", 0.6693, 0.6286, 0.3984], ["O", 0.976, 0.799, 0.3885], ["N", 0.255, 0.1778, 0.5583], ["O", 0.8918, 0.9741, 0.8246], ["O", 0.1193, 0.9638, 0.8219], ["O", 0.9552, 0.1142, 0.5032], ["O", 0.0581, 0.477, 0.5087], ["O", 0.6377, 0.0914, 0.6171], ["Si", 0.3559, 0.8721, 0.7532], ["Si", 0.7354, 0.375, 0.7751], ["O", 0.313, 0.1107, 0.771], ["Ba", 0.5856, 0.1911, 0.8894], ["N", 0.7704, 0.5249, 0.7547], ["Ba", 0.8604, 0.529, 0.502], ["Si", 0.2895, 0.0211, 0.823], ["O", 0.9779, 0.328, 0.7809], ["O", 0.8748, 0.5962, 0.2157], ["O", 0.2673, 0.5619, 0.4472], ["O", 0.1237, 0.208, 0.8308], ["Si", 0.645, 0.1305, 0.3306], ["N", 0.0309, 0.569, 0.4235], ["N", 0.5652, 0.254, 0.7835], ["Si", 0.5488, 0.3157, 0.4522], ["N", 0.4226, 0.7569, 0.6334], ["O", 0.0337, 0.1983, 0.3342], ["O", 0.1327, 0.2188, 0.6383], ["Si", 0.9876, 0.7681, 0.3323], ["O", 0.2227, 0.8431, 0.723], ["O", 0.5054, 0.1945, 0.5712], ["O", 0.244, 0.3841, 0.291], ["Si", 0.5133, 0.1548, 0.2639], ["O", 0.3022, 0.1534, 0.3392], ["Ba", 0.9473, 0.4317, 0.2503], ["N", 0.7264, 0.0428, 0.4457], ["O", 0.1231, 0.609, 0.8133], ["Si", 0.1377, 0.5819, 0.4669], ["N", 0.1783, 0.2615, 0.7356], ["O", 0.8897, 0.5999, 0.6638], ["Si", 0.2181, 0.8825, 0.4886], ["O", 0.8355, 0.7015, 0.3138], ["Ba", 0.9808, 0.9232, 0.5525], ["Si", 0.5102, 0.3379, 0.6761], ["O", 0.9717, 0.2351, 0.4179], ["Ba", 0.3702, 0.9572, 0.64], ["Si", 0.9594, 0.2675, 0.3618], ["N", 0.1294, 0.9469, 0.4662], ["O", 0.4659, 0.3718, 0.727], ["Si", 0.2215, 0.3216, 0.7904], ["Si", 0.4793, 0.8765, 0.8449], ["N", 0.487, 0.3309, 0.4012], ["O", 0.525, 0.2061, 0.6865], ["Si", 0.274, 0.6265, 0.8082], ["Si", 0.5784, 0.1562, 0.734], ["Si", 0.6602, 0.2116, 0.582], ["O", 0.3855, 0.2862, 0.6394], ["Ba", 0.0734, 0.5676, 0.7116], ["Si", 0.3579, 0.6358, 0.3994], ["N", 0.2136, 0.7405, 0.4918], ["O", 0.1492, 0.1268, 0.2665], ["O", 0.3423, 0.7155, 0.7589], ["N", 0.6464, 0.4796, 0.6566], ["O", 0.6565, 0.2575, 0.4499], ["Si", 0.9774, 0.8735, 0.4377], ["O", 0.8249, 0.0709, 0.7534], ["Ba", 0.4329, 0.764, 0.5315], ["O", 0.4997, 0.9909, 0.4584], ["O", 0.8036, 0.1492, 0.8411], ["N", 0.5021, 0.9893, 0.7273], ["Ba", 0.2187, 0.2168, 0.4301], ["O", 0.256, 0.6615, 0.3637], ["Si", 0.2291, 0.0566, 0.2904], ["Si", 0.106, 0.2384, 0.28], ["Si", 0.7827, 0.5131, 0.6176], ["O", 0.0342, 0.4264, 0.3462], ["O", 0.3138, 0.9774, 0.5327], ["Si", 0.3892, 0.4876, 0.3133], ["N", 0.5657, 0.2237, 0.3219], ["Si", 0.7653, 0.5892, 0.7012], ["O", 0.4183, 0.2067, 0.4847], ["N", 0.0486, 0.0404, 0.9059], ["N", 0.334, 0.5307, 0.5724], ["O", 0.807, 0.6289, 0.5787], ["Ba", 0.0719, 0.9779, 0.7235], ["Si", 0.2364, 0.1718, 0.6183], ["O", 0.2522, 0.4772, 0.8017], ["Si", 0.8945, 0.0919, 0.4504], ["O", 0.7569, 0.7257, 0.7084], ["Ba", 0.6669, 0.587, 0.2463], ["N", 0.6102, 0.0754, 0.2716], ["O", 0.8037, 0.2091, 0.3446], ["N", 0.5085, 0.7682, 0.4141], ["O", 0.3767, 0.3508, 0.8083], ["O", 0.8107, 0.3814, 0.8276], ["N", 0.6147, 0.8881, 0.8132], ["Ba", 0.576, 0.6394, 0.7811], ["Ba", 0.6522, 0.9171, 0.6745], ["O", 0.0107, 0.2525, 0.2431], ["N", 0.7725, 0.3761, 0.5908], ["O", 0.4795, 0.4086, 0.3133], ["N", 0.3548, 0.9139, 0.813], ["Si", 0.9046, 0.311, 0.8321], ["O", 0.5936, 0.2912, 0.2293], ["O", 0.5154, 0.9567, 0.8937], ["O", 0.3789, 0.7068, 0.8507], ["Si", 0.6492, 0.1233, 0.4739], ["Si", 0.1367, 0.3174, 0.6857], ["Si", 0.3696, 0.1415, 0.5381], ["O", 0.0423, 0.657, 0.329], ["Si", 0.0471, 0.0477, 0.8451], ["N", 0.9721, 0.2795, 0.6848], ["Ba", 0.5096, 0.4636, 0.5641], ["Ba", 0.0452, 0.3323, 0.5738], ["O", 0.6913, 0.1603, 0.5287], ["O", 0.5651, 0.0002, 0.3658], ["O", 0.1112, 0.9046, 0.3081], ["O", 0.4711, 0.6252, 0.2851], ["Si", 0.4281, 0.2711, 0.7737], ["N", 0.7507, 0.258, 0.7382], ["O", 0.3511, 0.1147, 0.8681], ["O", 0.3771, 0.5178, 0.3714], ["N", 0.2296, 0.4828, 0.6691], ["Si", 0.0856, 0.5793, 0.3694], ["O", 0.8586, 0.7698, 0.4724], ["Si", 0.5706, 0.9334, 0.4176], ["O", 0.1905, 0.6101, 0.2319], ["O", 0.1752, 0.0186, 0.6376], ["Si", 0.4623, 0.2766, 0.3459], ["Si", 0.3328, 0.589, 0.6273], ["H", 0.57, 0.272, 0.196], ["H", 0.6645, 0.0521, 0.2492], ["H", 0.9618, 0.6768, 0.2149], ["H", 0.2398, 0.5627, 0.228], ["H", 0.0537, 0.3311, 0.8854], ["H", 0.9864, 0.9485, 0.9204], ["H", 0.1441, 0.0717, 0.9175], ["H", 0.1242, 0.6879, 0.8259]]}, "definitions": "The barrier for holes is the channel's valence edge less the insulator's, and that for electrons is the insulator's conduction edge less the channel's. By our own rule, the glass's valence edge passes over one filled level for every 20 anions, which in oxides usually puts it 0.2 to 0.7 eV under the highest, and with nitrogen can put it further. Its conduction edge passes over up to as many empty levels that are spread over fewer than ten atoms.", "run_times": ["r²SCAN and HSE06 on the channel in our DFT code, 2 runs (3 to 12 atoms): 10 to 58 s each on 16 vCPUs (AMD EPYC).", "melt, quench and vibrations of the glass with PET-MAD, 6 runs (114 atoms): 2,363 to 2,524 s each on 4 vCPUs (AMD EPYC).", "r²SCAN relaxation of the glass in our DFT code, 6 runs (114 atoms): 222 to 1,171 s each on 16 vCPUs (AMD EPYC, Intel Xeon).", "levels of the glass in our DFT code, once with HSE06 and twice with dielectric-dependent PBE0, 6 runs (114 atoms): 201 to 452 s each on 16 vCPUs (AMD EPYC).", "melt and quench of the film with PET-MAD, 16 runs (143 atoms): 2,017 to 3,082 s each on 4 vCPUs (AMD EPYC).", "relaxation of the sheet on the film with PET-MAD and D3, 16 runs (179 atoms): 481 to 896 s each on 4 vCPUs (AMD EPYC).", "r²SCAN+rVV10 relaxation of the stack in our DFT code, 16 runs (179 atoms): 82 to 290 s each on 16 vCPUs (AMD EPYC, Intel Xeon)."]}